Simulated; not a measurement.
{"material": "HfO2 with Se on 6.25% of the anion sites, stress-free", "series": ["Fluorite oxides with 4 Se on anion sites, in a cell of 32 formula units, stress-free: the host changes", "HfO2 with n Se on anion sites, in a cell of 32 formula units, stress-free: the number n changes"], "method": "Plane-wave PAW DFT in our DFT code, with static nuclei, in a neutral periodic cell of 32 formula units, Hf32O60Se4. Structures were searched with the learned potential PET-MAD, which also proposed the steps, and relaxed on r²SCAN+rVV10's forces at the k-point (¼, ¼, ¼). Values in r²SCAN, PBEsol and LDA are each relaxed again in that functional, on its own lattice, and HSE06's are single points on the r²SCAN+rVV10 structures. Energies, gaps and charges are taken on four k-points that include Γ, after a search for lower electronic states, which also tries spin in the main method, and in the others if the gap is narrow. A gap is between the last filled and the first empty level there, a defect's included. The smooth cutoff is centred at 570 eV, or 510 eV in HSE06. The cell's edges are free and its angles held, but for the monoclinic phase's own. The polar phase's long axis is a, its polar and spacer layers alternate along b, and its polar axis is c. Space groups are those of the pure oxides. Each phase was tested for a plateau by relaxing its atoms further, towards 0.001 eV/Å, and then its cell if they moved, and any fall of over 0.5 meV per formula unit was kept. Coordinations are Hoppe's effective ones, with their weighted bond lengths. PET-MAD tried each compensating vacancy or guest anion on each site in turn, separately in each stress-free phase. The search for the tetragonal phase leans against forms in which Hf and Zr lose their eighth bond, and of two searches for a sevenfold phase, one that keeps it whole is preferred to one that half collapses. Two cells' levels are lined up by the mean electrostatic potential at their O atoms. There is no vibrational, surface or interface energy.", "known_errors": ["The checks against measurements give mean differences, for r²SCAN+rVV10 unless another method is named. Our marks were set beforehand. A value's is in brackets, and changes between compositions or stresses have to be within 50% of their size, with 80% going the right way.", "The polar phase's lattice constants, against measured ones of HfO2 with Ce, Y or Zr and of ZrO2: 0.6% off on 16 values (mark 1%). This met our marks.", "The HSE06 gap, against a film of Hf0.5Zr0.5O2: 6% too high on 1 value (mark 10%). This met our marks.", "The tetragonal phase's energy over the monoclinic's at 0 K, against the heats of that change in hot HfO2 and ZrO2: 28% too high on 2 values (mark 30%); the change is 98% off. This missed our marks.", "Whether the dopants with which one lab found a high remanent polarisation (Y, La, Sr, Ba, Nd, Sm and Er) favour polar over monoclinic HfO2, at 6.25%, more than those with a low one (Al, Ga, In, Mg, Co and Ni): 42 of 42 pairs go the right way. This met our marks. The order within either group wasn't tested.", "Which way HfO2's phases move with more Y, Sr, Ba, Mg or Ce, against experiment: 5 of 6 go the right way. This met our marks. The wrong one is Mg's.", "Other dopants weren't checked, nor the effects of vacancies or strain.", "VASP's r²SCAN+rVV10 differs by 6% on 23 energies (of 36 meV per formula unit on average).", "In undoped crystals, on 33 energies (of 47 meV per formula unit on average), the differences from the RPA are 6% for r²SCAN+rVV10, 33% for r²SCAN, 13% for PBEsol, 35% for LDA and 50% for HSE06.", "A doped cell's stress-free phases are searched twice, the second time harder. So a lower form may remain.", "Another quasi-random arrangement of the dopants changed 84 energies between phases by 24% on average, and 28 meV per formula unit at most."], "doubts": ["Some of these results are doubtful; see the notes after them."], "energy_over_the_polar_phase_meV_per_formula_unit": {"monoclinic (P2₁/c)": {"r²SCAN+rVV10": -50.8, "r²SCAN": -70.2, "PBEsol": -57.7, "HSE06": -78.0, "methods_agree_on_the_sign": "yes among these, but the polar phase isn't kept in LDA"}, "antipolar orthorhombic (Pbca)": {"r²SCAN+rVV10": -19.4, "r²SCAN": -17.9, "PBEsol": -18.8, "HSE06": -16.5, "methods_agree_on_the_sign": "yes among these, but the polar phase isn't kept in LDA"}, "non-polar orthorhombic (Pbcn)": {"r²SCAN+rVV10": -8.5, "r²SCAN": -51.0, "PBEsol": -2.2, "HSE06": -68.8, "methods_agree_on_the_sign": "yes among these, but the polar phase isn't kept in LDA"}}, "lowest_of_these": {"r²SCAN+rVV10": "monoclinic", "r²SCAN": "monoclinic", "PBEsol": "monoclinic", "HSE06": "monoclinic"}, "changes": {"from": "HfO2, stress-free", "the monoclinic (P2₁/c) phase's energy over the polar phase's, in meV per formula unit": {"r²SCAN+rVV10": -6.6, "r²SCAN": -8.5, "PBEsol": 3.1, "HSE06": -8.7, "methods_agree_on_the_sign": "no among these, but the polar phase isn't kept in LDA"}, "the antipolar orthorhombic (Pbca) phase's energy over the polar phase's, in meV per formula unit": {"r²SCAN+rVV10": 0.4, "r²SCAN": -1.9, "PBEsol": -2.1, "HSE06": -3.1, "methods_agree_on_the_sign": "too close to tell among these, but the polar phase isn't kept in LDA"}, "the non-polar orthorhombic (Pbcn) phase's energy over the polar phase's, in meV per formula unit": {"r²SCAN+rVV10": -74.4, "r²SCAN": -71.4, "PBEsol": -64.8, "HSE06": -64.7, "methods_agree_on_the_sign": "yes among these, but the polar phase isn't kept in LDA"}, "the polar phase's gap, in eV": {"r²SCAN+rVV10": -2.33, "r²SCAN": -2.31, "PBEsol": -2.16, "HSE06": -2.75, "methods_agree_on_the_sign": "yes among these, but the polar phase isn't kept in LDA"}, "the polar phase's last filled and first empty levels, in eV": {"HSE06": [2.4, -0.35]}}, "phases": {"polar orthorhombic (Pca2₁)": {"search": "PET-MAD relaxed 379 starts, of which 199 kept this phase, and r²SCAN+rVV10 refined 16.", "r²SCAN+rVV10": {"a_b_c_A": [5.297, 5.121, 5.108], "volume_per_cation_site_A3": 34.64, "by_element": {"Hf": {"coordination": 6.4, "bond_A": 2.142, "bader_charge_e": 2.68}, "O": {"coordination": 3.4, "bond_A": 2.138, "bader_charge_e": -1.36}, "Se": {"coordination": 3.9, "bond_A": 2.656, "bader_charge_e": -1.06}}, "mean_anion_shifts_from_fluorite_A": {"tetragonal_along_a": 0.36, "polar_along_c": 0.372, "antipolar_along_c": 0.392}, "rms_shift_from_the_pure_phase_A": 0.3}, "r²SCAN": {"a_b_c_A": [5.312, 5.135, 5.128]}, "PBEsol": {"a_b_c_A": [5.291, 5.121, 5.104]}, "gap_eV": {"r²SCAN+rVV10": 2.65, "r²SCAN": 2.67, "PBEsol": 2.22, "HSE06": 3.39}, "lowest_sites_found": [{"what": "Se", "bonded_sites": ["Hf", "Hf", "Hf"]}, {"what": "Se", "bonded_sites": ["Hf", "Hf", "Hf"]}, {"what": "Se", "bonded_sites": ["Hf", "Hf", "Hf"]}, {"what": "Se", "bonded_sites": ["Hf", "Hf", "Hf"]}]}, "monoclinic (P2₁/c)": {"search": "PET-MAD relaxed 395 starts, of which 282 kept this phase, and r²SCAN+rVV10 refined 10.", "r²SCAN+rVV10": {"a_b_c_A": [5.29, 5.244, 5.233], "angles_deg": [90.0, 90.0, 97.9], "volume_per_cation_site_A3": 35.94, "by_element": {"Hf": {"coordination": 6.1, "bond_A": 2.128, "bader_charge_e": 2.68}, "O": {"coordination": 3.3, "bond_A": 2.13, "bader_charge_e": -1.36}, "Se": {"coordination": 4.2, "bond_A": 2.689, "bader_charge_e": -1.12}}}, "r²SCAN": {"a_b_c_A": [5.325, 5.264, 5.239], "angles_deg": [90.0, 90.0, 98.1]}, "PBEsol": {"a_b_c_A": [5.287, 5.246, 5.229], "angles_deg": [90.0, 90.0, 98.1]}, "LDA": {"a_b_c_A": [5.228, 5.198, 5.188], "angles_deg": [90.0, 90.0, 98.0]}, "gap_eV": {"r²SCAN+rVV10": 3.42, "r²SCAN": 3.45, "PBEsol": 2.92, "LDA": 2.82, "HSE06": 4.23}, "last_filled_and_first_empty_levels'_shifts_from_the_polar_phase_eV": {"HSE06": [-0.85, -0.01]}, "lowest_sites_found": [{"what": "Se", "bonded_sites": ["Hf", "Hf", "Hf"]}, {"what": "Se", "bonded_sites": ["Hf", "Hf", "Hf"]}, {"what": "Se", "bonded_sites": ["Hf", "Hf", "Hf"]}, {"what": "Se", "bonded_sites": ["Hf", "Hf", "Hf"]}]}, "antipolar orthorhombic (Pbca)": {"search": "PET-MAD relaxed 259 starts, of which 253 kept this phase, and r²SCAN+rVV10 refined 10.", "r²SCAN+rVV10": {"a_b_c_A": [5.317, 5.069, 5.122], "volume_per_cation_site_A3": 34.51, "by_element": {"Hf": {"coordination": 6.4, "bond_A": 2.147, "bader_charge_e": 2.68}, "O": {"coordination": 3.4, "bond_A": 2.141, "bader_charge_e": -1.36}, "Se": {"coordination": 4.2, "bond_A": 2.621, "bader_charge_e": -1.04}}}, "r²SCAN": {"a_b_c_A": [5.328, 5.083, 5.141]}, "PBEsol": {"a_b_c_A": [5.313, 5.067, 5.117]}, "LDA": {"a_b_c_A": [5.271, 5.024, 5.068]}, "gap_eV": {"r²SCAN+rVV10": 2.72, "r²SCAN": 2.74, "PBEsol": 2.24, "LDA": 2.13, "HSE06": 3.47}, "last_filled_and_first_empty_levels'_shifts_from_the_polar_phase_eV": {"HSE06": [-0.27, -0.19]}, "lowest_sites_found": [{"what": "Se", "bonded_sites": ["Hf", "Hf", "Hf"]}, {"what": "Se", "bonded_sites": ["Hf", "Hf", "Hf"]}, {"what": "Se", "bonded_sites": ["Hf", "Hf", "Hf"]}, {"what": "Se", "bonded_sites": ["Hf", "Hf", "Hf"]}]}, "tetragonal (P4₂/nmc)": {"search": "PET-MAD relaxed 675 starts, of which 76 kept this phase, and r²SCAN+rVV10 refined 5.", "not_found": "In r²SCAN+rVV10 it distorted past our own limits for counting it as that phase. It ended 0.44 Å rms from the pure tetragonal phase, with 11 atoms over 0.7 Å from its sites, and 12% of the way to the antipolar phase. That end lies at +32.2 meV per formula unit from the polar phase."}, "non-polar orthorhombic (Pbcn)": {"search": "PET-MAD relaxed 251 starts, of which 251 kept this phase, and r²SCAN+rVV10 refined 18.", "r²SCAN+rVV10": {"a_b_c_A": [5.73, 5.032, 5.237], "volume_per_cation_site_A3": 37.75, "by_element": {"Hf": {"coordination": 5.5, "bond_A": 2.093, "bader_charge_e": 2.69}, "O": {"coordination": 2.9, "bond_A": 2.091, "bader_charge_e": -1.36}, "Se": {"coordination": 3.9, "bond_A": 2.63, "bader_charge_e": -1.12}}}, "r²SCAN": {"a_b_c_A": [5.767, 5.035, 5.255]}, "PBEsol": {"a_b_c_A": [5.722, 5.036, 5.23]}, "LDA": {"a_b_c_A": [5.624, 5.016, 5.178]}, "gap_eV": {"r²SCAN+rVV10": 3.37, "r²SCAN": 3.36, "PBEsol": 2.87, "LDA": 2.84, "HSE06": 4.13}, "last_filled_and_first_empty_levels'_shifts_from_the_polar_phase_eV": {"HSE06": [-0.81, -0.07]}, "lowest_sites_found": [{"what": "Se", "bonded_sites": ["Hf", "Hf", "Hf"]}, {"what": "Se", "bonded_sites": ["Hf", "Hf", "Hf"]}, {"what": "Se", "bonded_sites": ["Hf", "Hf", "Hf"]}, {"what": "Se", "bonded_sites": ["Hf", "Hf", "Hf"]}]}}, "r²SCAN+rVV10_structure_of_the_polar_phase": {"cell_A": [[10.594, 0.0, 0.0], [0.0, 10.243, 0.0], [0.0, 0.0, 10.216]], "fractional_positions": {"Hf": "0.0172 0.0041 0.9958; 0.9932 0.0241 0.4823; 0.9812 0.2392 0.2370; 0.9812 0.2458 0.7500; 0.0118 0.5047 0.0127; 0.0050 0.5040 0.5022; 0.9802 0.7440 0.2568; 0.9705 0.7047 0.7612; 0.2318 0.0024 0.2193; 0.2460 0.0670 0.7342; 0.2689 0.2445 0.9937; 0.2597 0.2385 0.4676; 0.2287 0.5052 0.2431; 0.2337 0.4956 0.7744; 0.2707 0.7396 0.0022; 0.2561 0.6778 0.5105; 0.5183 0.0066 0.0059; 0.5248 0.0486 0.5039; 0.4817 0.2437 0.2400; 0.4949 0.2468 0.7730; 0.5180 0.5046 0.0043; 0.5113 0.5036 0.5003; 0.4863 0.7316 0.2378; 0.5397 0.7732 0.7798; 0.7316 0.0064 0.2513; 0.7415 0.0148 0.7464; 0.7665 0.2386 0.0014; 0.7663 0.2499 0.4948; 0.7349 0.5075 0.2565; 0.7258 0.5005 0.7497; 0.7690 0.7363 0.0099; 0.7532 0.7460 0.5021", "O": "0.1243 0.1519 0.1127; 0.1156 0.1485 0.3580; 0.1273 0.1774 0.6096; 0.1257 0.1545 0.8708; 0.0578 0.4142 0.1911; 0.1798 0.4130 0.4335; 0.0631 0.4131 0.6945; 0.1846 0.4189 0.9675; 0.1305 0.6500 0.1298; 0.1089 0.6352 0.3768; 0.1085 0.6362 0.6304; 0.1117 0.6329 0.8828; 0.0520 0.9190 0.2035; 0.1923 0.9224 0.0037; 0.3802 0.1042 0.1163; 0.3759 0.1065 0.3600; 0.3878 0.1459 0.6154; 0.3810 0.0923 0.8735; 0.3088 0.3318 0.1917; 0.4323 0.3373 0.4278; 0.3043 0.3104 0.7748; 0.4515 0.3213 0.9676; 0.3790 0.5980 0.1229; 0.3675 0.5887 0.3654; 0.3494 0.5387 0.6162; 0.3792 0.5813 0.8808; 0.3217 0.8297 0.1939; 0.4526 0.8229 0.9669; 0.6316 0.1392 0.1249; 0.6218 0.1608 0.3704; 0.6383 0.1608 0.6272; 0.6255 0.1356 0.8797; 0.5688 0.4125 0.1893; 0.6831 0.4160 0.4392; 0.5589 0.4067 0.6826; 0.6776 0.3962 0.9212; 0.6333 0.6376 0.1272; 0.6205 0.6359 0.3703; 0.6247 0.6368 0.6351; 0.6310 0.6338 0.8864; 0.5685 0.9087 0.1869; 0.6929 0.9334 0.4399; 0.5641 0.9489 0.6965; 0.6760 0.8914 0.9150; 0.8796 0.0990 0.1187; 0.8635 0.1172 0.3627; 0.8748 0.1168 0.6147; 0.8647 0.1118 0.8742; 0.8135 0.3382 0.1776; 0.9314 0.3401 0.4263; 0.8187 0.3424 0.6790; 0.9353 0.3371 0.9360; 0.8808 0.6045 0.1342; 0.8640 0.6103 0.3824; 0.8674 0.5972 0.6266; 0.8631 0.5914 0.8837; 0.8087 0.8351 0.1899; 0.9237 0.8452 0.4359; 0.7911 0.8265 0.6876; 0.9322 0.8248 0.9551", "Se": "0.2078 0.9205 0.4683; 0.0374 0.9359 0.7266; 0.4654 0.8100 0.4820; 0.3025 0.8129 0.7419"}}, "notes_on_the_results": {"doubts": ["In LDA, the polar phase distorted past our own limits for counting it as that phase, or changed its variant. It ended 0.31 Å rms from the pure polar phase, with 6 atoms over 0.7 Å from its sites, and 19% of the way to the antipolar phase."]}, "run_times": ["one phase's search with PET-MAD, and its r²SCAN+rVV10 relaxations in our DFT code, 10 runs (96 atoms): 944 to 8,532 s each on 8 vCPUs (AMD EPYC, Intel Xeon).", "tighter r²SCAN+rVV10 relaxations of the phases in our DFT code, 4 runs (96 atoms): 76 to 216 s each on 8 vCPUs (AMD EPYC, Intel Xeon).", "r²SCAN+rVV10 single points in our DFT code, with a search for lower electronic states and Bader charges (96 atoms): 3,342 s on 8 vCPUs (Intel Xeon).", "the phases, bands and saddle relaxed again in r²SCAN, in our DFT code, with steps from PET-MAD (96 atoms): 4,541 s on 8 vCPUs (Intel Xeon).", "tighter r²SCAN relaxations of the phases in our DFT code (96 atoms): 257 s on 8 vCPUs (AMD EPYC).", "r²SCAN single points in our DFT code, with a search for lower electronic states (96 atoms): 1,201 s on 8 vCPUs (Intel Xeon).", "the phases, bands and saddle relaxed again in PBEsol, in our DFT code, with steps from PET-MAD (96 atoms): 4,047 s on 8 vCPUs (AMD EPYC).", "tighter PBEsol relaxations of the phases in our DFT code (96 atoms): 202 s on 8 vCPUs (AMD EPYC).", "PBEsol single points in our DFT code, with a search for lower electronic states (96 atoms): 198 s on 8 vCPUs (AMD EPYC 9755).", "the phases, bands and saddle relaxed again in LDA, in our DFT code, with steps from PET-MAD (96 atoms): 301 s on 8 vCPUs (AMD EPYC).", "tighter LDA relaxations of the phases in our DFT code (96 atoms): 181 s on 8 vCPUs (Intel Xeon).", "LDA single points in our DFT code, with a search for lower electronic states (96 atoms): 99 s on 8 vCPUs (Intel Xeon).", "HSE06 single points in our DFT code, with a search for lower electronic states (96 atoms): 70 s on one H100."]}